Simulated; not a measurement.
{"formula": "YAu4Zn3", "space_group": "R-3m", "property": "Bader charges", "method": {"name": "r²SCAN, with Bader's analysis of the density", "program": "our DFT code", "known_error": "In our tests on over 100 crystals, our DFT code's and VASP's mean charges of an element differed by 0.01 e in the median, and by about 0.3 e at most, in perchlorates, where our DFT code's match a calculation with all the electrons."}, "notes": ["Sites are numbered by element in the order of the structure's list, and are given only where an element's atoms differ by 0.05 e or more.", "A Bader charge is not an oxidation state: in a salt it's usually smaller, and in an alloy it also counts how the atoms share the space.", "Our own script averages the atoms' charges, and gives any maximum of the density on a bond between two like atoms of a non-metal or metalloid to those atoms.", "Electrons between the atoms, as in an electride, count as an atom's unless the density has a maximum there.", "The values leave out spin–orbit coupling."], "values": {"mean_charges_e": {"Y": 1.87, "Au": -0.86, "Zn": 0.52}, "charges_of_unlike_sites_e": {"Au1": -0.61, "Au2": -1.11, "Zn1": 0.61, "Zn2": 0.48}, "mean_basin_volumes_Å3": {"Y": 15.2, "Au": 22.9, "Zn": 12.4}}, "structure": {"cell": {"a": 4.4, "c": 25.758}, "sites": [["Y", "3a", 0, 0, 0], ["Au", "6c", 0, 0, 0.1313], ["Au", "6c", 0, 0, 0.3965], ["Zn", "3b", 0, 0, 0.5], ["Zn", "6c", 0, 0, 0.2436]], "relaxed_in": "r²SCAN", "starting_structure": "a calculated one from the Alexandria database"}, "ground_state": {"method": "r²SCAN", "program": "our DFT code", "energy_above_hull_meV_per_atom": 45, "magnetic_order": "none"}, "run_times": {"this_property": ["Our DFT code, r²SCAN single point with Bader charges (8 atoms, 722 k-points): 22 s on 4 vCPUs (AMD EPYC)."]}}